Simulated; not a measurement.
{"formula": "HfTaSi2As2", "space_group": "P4mm", "property": "relaxed structure and formation energy", "method": {"name": "r²SCAN", "program": "dft", "known_error": "On compounds other than oxides and halides in our tests, it missed measured formation enthalpies by 0.06 eV per atom and volumes by 1.6% on average. Its competing phases and elements may have used one too. Put on one zero, their energies agreed within 0.13 meV per atom in nine of ten, but about one magnetic run in fifty ended in another state."}, "notes": ["A learned potential took the relaxation's first steps, and DFT finished it. No distortion of lower symmetry was looked for, except any that an order of spins or orbitals brings, so the crystal may be unstable against one.", "The values with spin–orbit coupling rest on a further run, with no atom moved. All the others leave it out.", "The hull is built from a list of measured and predicted phases of these elements, in the same method. Most of those were relaxed by a learned potential and then loosely by DFT, which in a few left the potential's cell as it was.", "In our tests the cohesive energies of 22 transition metals missed by 0.4 eV per atom on average, and a compound carries its elements' errors in proportion.", "The states at the Fermi level are averaged over about 0.1 eV.", "A label such as As1 counts that element's sites, in the structure's order.", "Our list of phases has no other structure of this formula, so none was compared."], "values": {"formation_energy_eV_per_atom": -0.651, "energy_above_hull_meV_per_atom": 6, "cohesive_energy_eV_per_atom": 5.55, "band_gap_eV": 0.0, "states_at_fermi_level_per_eV_per_atom": 0.23, "unenhanced_sommerfeld_coefficient_mJ_per_K2_per_mol_of_atoms": 0.55, "density_g_per_cm3": 9.3, "volume_Å3_per_atom": 16.82, "magnetic_order": "none", "formation_energy_with_spin_orbit_eV_per_atom": -0.65, "band_gap_with_spin_orbit_eV": 0.0, "states_at_fermi_level_with_spin_orbit_per_eV_per_atom": 0.23, "dimensions_of_bonding": 3, "is_polar": true, "nearest_neighbours_Å": {"Si–Si": 2.5, "Ta–Si": 2.69, "Ta–As": 2.71, "Hf–As": 2.72}, "neighbours": {"Hf": "5 As (4 at 2.72 and 1 at 2.85 Å), 4 Si at 2.79 Å and 4 Hf at 3.54 Å", "Ta": "4 Si at 2.69 Å, 5 As (4 at 2.71 and 1 at 2.82 Å) and 4 Ta at 3.54 Å", "Si": "4 Si at 2.50 Å, 2 Ta at 2.69 Å and 2 Hf at 2.79 Å", "As1": "4 Ta at 2.71 Å, 1 Hf at 2.85 Å and 4 As at 3.08 Å", "As2": "4 Hf at 2.72 Å, 1 Ta at 2.82 Å and 4 As at 3.08 Å"}, "lowest_mixture_of_other_formulas": [{"formula": "TaSiAs", "space_group": "P4/nmm", "share_of_atoms": 0.5, "formation_energy_eV_per_atom": -0.547, "structure_is_from": "the Materials Project"}, {"formula": "HfAs", "space_group": "P6_3/mmc", "share_of_atoms": 0.333, "formation_energy_eV_per_atom": -1.151, "structure_is_from": "the Materials Project"}, {"formula": "Si", "share_of_atoms": 0.167}], "energy_above_that_mixture_meV_per_atom": 6}, "structure": {"cell": {"a": 3.539, "c": 8.058}, "sites": [["Hf", "1a", 0, 0, 0], ["Ta", "1b", 0.5, 0.5, 0.4815], ["Si", "2c", 0.5, 0, 0.7326], ["As", "1a", 0, 0, 0.3535], ["As", "1b", 0.5, 0.5, 0.1316]], "relaxed_in": "r²SCAN", "before_relaxation": {"source": "a calculated one from the Open Quantum Materials Database", "space_group": "P4mm", "cell": {"a": 3.552, "c": 8.094}, "sites": [["Hf", "1a", 0, 0, 0], ["Ta", "1b", 0.5, 0.5, 0.4828], ["Si", "2c", 0.5, 0, 0.7335], ["As", "1a", 0, 0, 0.3534], ["As", "1b", 0.5, 0.5, 0.1332]]}}, "notes_on_the_results": {"notes": ["Through its 5 As, Hf shares edges with 4 Hf and 4 Ta, and corners with 4 Hf (Hf–As–Hf 134°). Through its 5 As, Ta shares edges with 4 Hf and 4 Ta, and corners with 4 Ta (Ta–As–Ta 135°). That count leaves out Si.", "The formation energy is relative to hcp Hf, bcc Ta, diamond Si and black As (not its usual form).", "No lower state came from starting with parallel or opposed spins."]}, "run_times": {"relaxation_and_ground_state": ["The learned potential PET-MAD, first guess at the structure, which DFT may not use (6 atoms): 13 s on 4 vCPUs (AMD EPYC).", "r²SCAN single point, 13 runs: from 8 s (6 atoms, 294 k-points, light settings) to 49 s (12 atoms, 192 k-points, spin-polarised, light settings) on 4 vCPUs (AMD EPYC), summing to 4.0 min.", "r²SCAN relaxation (6 atoms, 384 k-points, 5 steps): 22 s on 4 vCPUs (AMD EPYC).", "r²SCAN relaxation (6 atoms, 864 k-points, 5 steps): 12 s on 16 vCPUs (AMD EPYC).", "r²SCAN single point with band energies (6 atoms, 432 k-points, bands at 214 k-points): 31 s on 4 vCPUs (AMD EPYC).", "r²SCAN single point with density of states (6 atoms, 216 k-points, 1,728-point k-mesh for the density of states): 20 s on 4 vCPUs (AMD EPYC).", "r²SCAN+SOC single point with density of states (6 atoms, 216 k-points, 1,728-point k-mesh for the density of states): 18 s on 16 vCPUs (AMD EPYC).", "Together these used 30 vCPU-minutes."]}}